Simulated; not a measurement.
{"formula": "La4Ni3O8", "space_group": "I4/mmm", "property": "barrier to an ion's migration", "of": {"ion": "La", "charge": 3, "mechanism": "interstitial", "path": "the easiest"}, "method": {"name": "HSE06 in a supercell, on paths from nudged elastic bands in the learned potential PET-OMat", "program": "The DFT code, with UPET 0.3.1 and ASE 3.30 for the paths", "known_error": "In our tests on 21 barriers of charged defects in insulators, nearly all of them vacancies, HSE06 missed the measured one by 0.16 eV on average and was too low in 17, where r²SCAN missed by 0.13 eV; none of those had a charge of over 2, for which supercells err more; the highest of those barriers is about 2.7 eV; none of those tests was on a magnet."}, "notes": ["The barrier is the least energy, above the lowest form of one isolated interstitial, at which the hops that were found join into an endless path. The energy to make the interstitial, its binding to other defects, and zero-point motion are left out.", "The potential's own figures and the hops' lengths come from structures that the learned potential PET-OMat relaxed and DFT didn't. The potential was trained on PBE, and has no notion of charge.", "HSE06 samples the supercell's whole zone with a mesh of 9 k-points.", "Fixed settings of the search for hops, unless a run says otherwise: BFGS relaxes the defect's forms to 0.015 eV/Å or for 150 steps, whichever comes first. Each hop is first relaxed halfway along, in up to 5 of the roomiest ways past the atoms in between. Only hops that may bear on a barrier, and a few more, get a band, by one of those ways. Another way gets one only if its middle lies below that band's top, so a lower way can be missed. A band starts with 5 to 9 images between its ends, and has springs of 1 eV/Å² and the improved tangent. FIRE moves it to 0.3 eV/Å or for 25 steps, and then, with its top image climbing and looser limits for the others, to 0.04 eV/Å or for 80 steps. A band that passes a resting place is split there. A top image that hasn't settled is then moved on its own, by BFGS. A hop is given up if its ends relax to other places, if over 0.12 eV/Å is left on its top image, or if an atom jumps over 2.2 Å between images. In a larger cell BFGS relaxes each form and saddle to 0.01 eV/Å or for 110 steps, with a saddle kept from moving along its unstable mode, or along its band if none is found. It counts as lost there if its fastest atom's distance to one of its 4 nearest neighbours changes by over 0.3 Å. Any band still running 120 minutes into the search is stopped, and so is any relaxation at 180 minutes.", "Fixed settings of the denser bands in PET-OMat: up to 12 hops that still have no saddle, and may decide the easiest path or the barrier that was asked for, get such bands from two starts, and keep the lower. Those have 7 to 35 images between their ends, whatever number the run has set, and springs of 5 eV/Å². FIRE moves them whole for up to 250 steps, and only then do their top images climb, by BFGS. They are given up 220 minutes into the search, and in this potential the search's other two limits on time are 180 minutes longer than usual.", "Fixed settings of DFT's correction of a hop: it takes up to 10 quasi-Newton steps, which start from the potential's force constants and move no atom over 0.2 Å. They end once the next is predicted to change the energy by under 0.02 eV, or 0.06 after the last that is allowed, and that change is added. A saddle whose first forces reach 0.15 eV/Å (rms) is also tested by a step off it, if any step is left. HSE06 takes its own such steps after the semilocal functional's, from that one's geometry and force constants wherever it has settled the cell.", "The remaining notes are on the crystal's structure and ground state.", "In our tests on oxides, the gap in r²SCAN with a U missed measured ones by 0.5 eV on average, and was about as often too wide as too narrow.", "r²SCAN+U can choose the wrong magnetic order, or give one to a crystal that really has none."], "caution": "The crystal's structure or ground state is in some doubt; see the notes after the results.", "structure": {"cell": {"a": 4.026, "c": 25.648}, "sites": [["La", "4e", 0, 0, 0.2993], ["La", "4e", 0, 0, 0.4339], ["Ni", "2a", 0, 0, 0], ["Ni", "4e", 0, 0, 0.1196], ["O", "4c", 0, 0.5, 0], ["O", "4d", 0, 0.5, 0.25], ["O", "8g", 0, 0.5, 0.1252]], "relaxed_in": "r²SCAN+U (U = 2.4 eV on Ni)", "starting_structure": "a measured one from the Crystallography Open Database"}, "values": {"barrier_eV": 3.97, "path_crosses_the_crystal": "in the ab plane", "hops_calculated_in_DFT": [{"between": "two like interstitial sites", "atoms_move_in_step": false, "atoms_move_by_Å": [3.09, 2.89], "saddle_above_the_lowest_form_eV": 3.97}, {"between": "two like interstitial sites", "atoms_move_in_step": false, "atoms_move_by_Å": [2.9, 2.89], "saddle_above_the_lowest_form_eV": 4.42}, {"between": "two like interstitial sites", "atoms_move_by_Å": [2.91, 2.9], "saddle_above_the_lowest_form_eV": 4.5}, {"between": "two like interstitial sites", "length_Å": 4.03, "direction": "along a", "saddle_above_the_lowest_form_eV": 4.85}], "energy_above_the_lowest_form_eV": {"the form that turned up along a path": 0.0, "form A": 0.64}, "neighbours_of_the_ion_that_moves_farthest": {"at_the_limiting_saddle": "4 O at 2.23 Å and 1 Ni at 2.97 Å", "nearest_other_atom_there": "O at 3.15 Å", "nearest_O_there_had_they_not_moved": "1.93 to 2.15 Å"}, "by_the_learned_potential_alone": {"barrier_without_size_correction_eV": 3.26, "energies_along_the_limiting_hop_without_size_correction_eV": [0.51, 0.51, 0.51, 0.51, 0.52, 0.47, 0.45, 0.44, 0.45, 0.51, 0.52, 0.51, 0.61, 0.95, 1.64, 2.55, 3.13, 3.23, 3.22, 3.21, 3.2, 3.21, 3.2, 3.14, 3.14, 3.17, 3.26, 3.11, 2.23, 1.28, 0.74, 0.53, 0.46, 0.49, 0.54, 0.54, 0.54], "limiting_hop_bows_by_Å": 0.4}}, "ground_state": {"method": "r²SCAN+U", "program": "dft", "energy_above_hull_meV_per_atom": 122, "magnetic_order": "antiferromagnetic"}, "notes_on_the_results": {"notes": ["The supercell has 60 atoms and repeats every 8.1 Å, with the crystal's lattice held. The interstitial is made by adding La³⁺, against a uniform background charge, so no polaron goes with it. A real interstitial may take a lower charge than that. The lattice is r²SCAN+U's, and HSE06's own could give another barrier. The potential has no notion of charge, so its own energies may be those of another charge.", "As the potential relaxes it in this supercell, without DFT, the interstitial can rest in several forms. The lowest turned up only along one of the paths, and is at (0.00, 0.00, 0.16), with 4 O at 2.26 to 2.33 Å and 1 Ni at 2.83 Å (1 atom of Ni has moved 1.9 Å). Form A, which is 0.51 eV higher, is at (0.00, 0.00, 0.18), with 1 Ni at 2.43 Å and 8 O at 2.44 to 2.59 Å (1 atom of Ni has moved 1.0 Å).", "The barrier isn't corrected for the strain between the defect and its periodic copies, which is often worth 0.1 eV. The potential's correction, from a cell of 300 atoms (16.4 Å), wasn't applied, since its energies shift there against each other by up to 1.27 eV, which is more than strain would explain, so the cell's size may matter more than usual. With the larger cell's energies, the potential's own barrier would go from 3.26 to 2.75 eV. No elastic band was run there, and its forms and saddles were only relaxed again, so one of them may have turned into another. By a sum over point charges, the charge's interaction with its copies makes the barrier too low by about 1.1 eV divided by the static permittivity, which wasn't calculated.", "In the potential, and before any correction for the cell's size, the limiting hop has a resting place on the way, 0.13 eV below the saddle.", "For comparison, r²SCAN+U by the DFT code puts the limiting saddle 4.12 eV above the same form of the interstitial, in the same supercell, where HSE06 has 3.97.", "The supercell's net moment is 0.0 μB with the interstitial at rest, and 0.0 at the saddle. Each was started from one pattern of spins, and other states of the spins or orbitals, which weren't searched, could shift the barrier.", "On the interstitial as r²SCAN+U had relaxed it, HSE06 found forces of 0.12 eV/Å (rms), and took 1 step, which moved atoms by up to 0.05 Å. On the saddle as r²SCAN+U had relaxed it, HSE06 found forces of 0.11 eV/Å (rms), and took 1 step, which moved atoms by up to 0.07 Å.", "The potential's own barrier is rough, as any over 3 eV is, since a potential learns few cells that are so squeezed. PET-OMat learned the oxides and fluorides of Ni with a Hubbard U. PET-OMat takes no spins as input, and learned mostly from parallel ones.", "In the supercell the potential has 3.26 eV for the saddle that limits its own easiest path, and on the same structures, with no atom moved, a second potential, MACE-MPA-0, has 3.50 eV.", "The search follows a limited number of forms and hops, and can miss a lower path. Of 6 candidate hops, all were followed to a saddle, and 2 of those proved to be several hops in a row.", "The remaining notes are on the crystal's structure and ground state.", "The lowest calculated mixture of competing phases rests on the fitted energy of Ni, with which that metal's compounds are usually off by 0.1 eV for each of its atoms, and seldom by over 0.3. Alloys and other metal-rich compounds of Ni are left out in r²SCAN+U, and one of them might lower the mixture."]}, "run_times": {"this_property": ["HSE06 single point, 2 runs (30 atoms, 9 k-points, spin-polarised): 17 to 37 s each on 16 vCPUs (AMD EPYC).", "HSE06 single point, 16 runs (61 atoms, 9 k-points, spin-polarised, charged cell): 2.8 to 4.8 min each on 32 vCPUs (AMD EPYC), summing to 57 min.", "r²SCAN+U single point (30 atoms, 9 k-points, spin-polarised): 12 s on 4 vCPUs (AMD EPYC).", "r²SCAN+U single point, 30 runs (61 atoms, 9 k-points, spin-polarised, charged cell): 42 to 80 s each on 16 vCPUs (AMD EPYC), summing to 30 min.", "The learned potential PET-OMat, relaxations and nudged elastic bands for an interstitial's hops, then single points of the smaller cell in MACE-MPA-0 (61 atoms, at least 6 paths, minima and saddles relaxed again with 301 atoms): 3.1 h on 16 vCPUs (AMD EPYC).", "The learned potential PET-OMat, finite-difference Hessian to precondition DFT's steps, 6 runs (61 atoms): 32 to 57 s each on 4 vCPUs (AMD EPYC), summing to 4.7 min.", "Together these used 89 vCPU-hours."]}}